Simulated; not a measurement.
{"material": "amorphous Ta₉₀Ti₁₀ oxide", "family": "amorphous high-κ oxides", "design": {"base": "Ta", "second": "Ti", "second_percent": 10, "third": null, "third_percent": 0, "fourth": null, "fourth_percent": 0, "nitrogen": 0}, "nominal_atomic_percent": {"O": 71.01, "Ta": 26.09, "Ti": 2.9}, "method": "One cell of this glass, which learned potentials quenched from the melt and DFT then relaxed. One cell's values scatter about the glass's. Springs kept the hot anions from pairing. So fast a quench leaves more disorder than a real glass has, and the composition may really crystallise or unmix. VASP then calculated the cells in r²SCAN+rVV10 at one k-point, without spin. A cell counts as relaxed if no force is over 0.15 eV/Å. A learned potential proposes how the ions follow a strain or a field, and directions in which it slides are pinned. That can leave one cell's modulus a fifth too high. The moduli are Voigt's averages, an upper bound. Neighbours are counted within 1.32 times the cation's usual distance to its three nearest anions, and their means are over the cations. The mean bond length averages each kind of bond's median. The formation energy is from the elements' crystals and molecules, whose runs had their own cutoff and k-meshes, with no correction. The electrons' responses are plain r²SCAN's. The spectrum is of independent electrons on a finer mesh, with the empty bands raised by HSE06's shift. Tauc's line is fitted where α is 30,000 to 200,000 per cm, and no gap is given where it ends well below the cells' lowest transitions. The index is at 633 nm, from ε∞ in a finite field, with that spectrum's dispersion.", "check_against_measurements": {"summary": "Against measurements on dense films and bulk glasses of oxides and oxynitrides, this method's mean error, and its root-mean-square error in a change, were: density 1% low and 5% (45 cases); Young's modulus 18% low and 21% (29 cases); index 1% high and 3% (34 cases); dielectric constant κ 3% low and 37% (76 cases); Tauc gap 13% low and 23% (31 cases, and 1 with no value). Over amorphous materials of all sorts, they were 1% high and 2% for 50 bond lengths, and 1% high and 13% for 53 coordination numbers. No formation energy or thermal conductivity was compared.", "properties": {"density": {"bar": "met", "least_change_taken_as_resolved": "12%"}, "Young's modulus": {"bar": "missed, with an error in a change of 21% (23% among films), against a bar of 11% and 64% for predicting no change", "least_change_taken_as_resolved": "26%"}, "refractive index": {"bar": "missed, with an error in a change of 4.1% among films, against a bar of 3.5% and 19% for predicting no change", "least_change_taken_as_resolved": "7%"}, "dielectric constant κ": {"bar": "missed, with an error in a change of 37% (45% among films), against a bar of 15% and 90% for predicting no change", "least_change_taken_as_resolved": "57%"}, "Tauc gap": {"bar": "missed, with an error in a change of 23%, against a bar of 9% and 39% for predicting no change", "least_change_taken_as_resolved": "26%"}, "mean bond length": {"bar": "missed, with an error in a change of 2.7% among films, against a bar of 2% and 22% for predicting no change", "least_change_taken_as_resolved": "4%"}, "mean coordination number": {"bar": "missed, with an error in a change of 13% (15% among films), against a bar of 10% and 69% for predicting no change", "least_change_taken_as_resolved": "17%"}}}, "atoms_in_the_cell": {"O": 71, "Ta": 26, "Ti": 3}, "density_g_per_cm3": 7.388, "youngs_modulus_gpa": 100.352, "mean_coordination": 5.586, "mean_bond_length_angstrom": 1.953, "formation_energy_ev_per_atom": -3.044, "static_dielectric_constant": 21.539, "refractive_index": 2.162, "tauc_gap_ev": 4.447, "bulk_modulus_gpa": 69.727, "shear_modulus_gpa": 39.818, "electronic_dielectric_constant": 4.472, "hse06_gap_between_levels_at_gamma_ev": 4.422, "failures": [], "structure_from_the_learned_potential": {"cubic_cell_side_angstrom": 11.101, "positions_angstrom": {"O": [[8.762, 11.01, 4.476], [0.189, 3.393, 2.937], [10.529, 6.728, 7.531], [1.955, 4.006, 1.136], [1.542, 7.808, 6.488], [10.79, 8.84, 1.817], [10.253, 4.859, 1.171], [5.587, 7.168, 9.873], [0.354, 7.632, 10.867], [5.615, 1.023, 9.255], [6.466, 6.32, 4.151], [1.745, 2.593, 5.286], [0.897, 3.736, 9.998], [9.439, 6.83, 2.939], [9.934, 2.419, 5.133], [1.266, 6.311, 2.333], [7.53, 5.796, 1.418], [2.824, 5.437, 5.805], [3.137, 3.809, 3.574], [8.264, 8.092, 6.921], [7.305, 2.329, 4.335], [2.851, 0.002, 9.573], [0.129, 5.546, 4.947], [3.112, 7.653, 0.506], [3.01, 3.39, 7.486], [3.712, 0.62, 1.352], [2.312, 9.0, 2.831], [5.141, 10.89, 7.003], [4.168, 4.983, 9.738], [9.157, 8.906, 9.255], [3.706, 6.473, 3.588], [7.431, 0.597, 1.758], [4.718, 8.393, 5.35], [6.848, 4.699, 10.335], [8.921, 6.86, 10.523], [5.124, 4.484, 5.183], [5.886, 10.77, 4.283], [4.984, 6.288, 7.118], [10.408, 10.359, 10.712], [7.465, 6.023, 8.159], [7.823, 3.279, 0.972], [3.299, 2.414, 9.987], [4.414, 5.242, 1.208], [10.96, 1.244, 9.002], [10.042, 1.594, 1.542], [0.472, 0.15, 5.559], [8.736, 4.488, 3.647], [10.564, 8.856, 5.437], [1.13, 1.52, 0.222], [1.949, 5.71, 8.371], [2.699, 10.138, 6.442], [0.974, 0.785, 2.884], [9.087, 10.599, 7.129], [4.488, 2.013, 5.895], [5.822, 7.943, 1.794], [5.745, 3.595, 7.992], [0.251, 4.111, 7.307], [7.163, 1.365, 6.693], [6.019, 3.82, 2.774], [4.911, 9.967, 10.872], [0.487, 10.006, 8.368], [3.353, 0.006, 4.066], [8.999, 2.599, 7.835], [5.33, 2.417, 0.417], [9.516, 4.975, 9.218], [8.395, 0.677, 9.954], [7.817, 8.585, 4.128], [1.705, 10.042, 0.627], [7.681, 4.252, 5.979], [9.725, 3.048, 10.661], [8.264, 8.649, 1.257]], "Ta": [[1.091, 0.043, 10.194], [8.54, 1.575, 0.523], [5.715, 5.484, 8.635], [2.662, 4.047, 9.183], [2.461, 10.854, 2.432], [4.372, 10.239, 5.486], [1.369, 8.057, 1.405], [1.083, 5.975, 6.726], [0.936, 9.634, 6.586], [0.287, 3.122, 0.941], [9.826, 8.572, 0.133], [5.91, 4.061, 0.938], [7.596, 7.439, 2.557], [4.292, 0.895, 10.594], [8.98, 7.069, 8.445], [7.301, 0.628, 3.652], [0.392, 1.686, 4.488], [4.75, 6.461, 5.144], [10.388, 5.237, 3.31], [5.588, 1.735, 7.485], [8.709, 4.937, 11.036], [8.818, 9.304, 5.606], [4.888, 8.17, 0.175], [2.926, 5.164, 2.352], [10.48, 3.301, 8.706], [3.416, 3.544, 5.545]], "Ti": [[9.567, 10.839, 8.831], [8.394, 2.656, 6.108], [6.967, 4.409, 4.25]]}}, "structure_relaxed_by_dft": {"cubic_cell_side_angstrom": 11.038, "positions_angstrom": {"O": [[8.834, 10.976, 4.362], [0.218, 3.396, 2.959], [10.546, 6.732, 7.528], [1.977, 3.97, 1.119], [1.609, 7.787, 6.426], [10.66, 8.845, 1.832], [10.198, 4.814, 1.169], [5.513, 7.055, 9.831], [0.299, 7.612, 10.824], [5.652, 0.99, 9.254], [6.401, 6.296, 4.084], [1.738, 2.571, 5.261], [0.877, 3.745, 9.981], [9.368, 6.809, 2.865], [9.886, 2.464, 5.175], [1.172, 6.252, 2.362], [7.428, 5.747, 1.381], [2.835, 5.39, 5.76], [3.142, 3.797, 3.54], [8.284, 8.028, 6.834], [7.281, 2.332, 4.295], [2.845, 10.955, 9.496], [0.118, 5.554, 4.964], [3.021, 7.547, 0.563], [3.056, 3.405, 7.434], [3.72, 0.595, 1.349], [2.223, 8.943, 2.875], [5.168, 10.754, 7.06], [4.223, 4.795, 9.786], [9.071, 8.881, 9.192], [3.61, 6.485, 3.593], [7.351, 0.574, 1.717], [4.68, 8.349, 5.343], [6.848, 4.636, 10.213], [8.827, 6.843, 10.475], [5.113, 4.435, 5.129], [5.934, 10.706, 4.364], [4.931, 6.224, 7.091], [10.304, 10.357, 10.67], [7.434, 5.988, 8.097], [7.751, 3.253, 0.939], [3.232, 2.31, 9.847], [4.415, 5.325, 1.24], [10.905, 1.257, 8.896], [9.948, 1.642, 1.59], [0.473, 0.159, 5.512], [8.693, 4.473, 3.6], [10.555, 8.789, 5.336], [1.096, 1.489, 0.199], [2.043, 5.718, 8.352], [2.687, 10.143, 6.446], [0.983, 0.806, 2.843], [9.068, 10.551, 7.031], [4.456, 1.895, 5.87], [5.725, 7.895, 1.814], [5.747, 3.541, 7.922], [0.342, 4.088, 7.295], [7.151, 1.332, 6.641], [5.955, 3.763, 2.7], [4.842, 9.85, 10.808], [0.47, 9.942, 8.354], [3.38, 11.036, 4.047], [8.861, 2.718, 7.841], [5.228, 2.434, 0.362], [9.524, 4.985, 9.19], [8.327, 0.69, 9.834], [7.756, 8.577, 4.07], [1.687, 9.959, 0.634], [7.613, 4.291, 5.913], [9.673, 3.005, 10.587], [8.128, 8.628, 1.236]], "Ta": [[1.091, 11.03, 10.119], [8.474, 1.553, 0.502], [5.701, 5.414, 8.591], [2.651, 4.016, 9.148], [2.457, 10.784, 2.438], [4.38, 10.196, 5.505], [1.285, 8.013, 1.443], [1.133, 5.964, 6.702], [0.935, 9.595, 6.546], [0.29, 3.088, 0.929], [9.703, 8.563, 0.146], [5.838, 4.079, 0.864], [7.502, 7.384, 2.552], [4.269, 0.844, 10.53], [8.951, 7.031, 8.392], [7.303, 0.621, 3.621], [0.365, 1.713, 4.439], [4.691, 6.421, 5.124], [10.359, 5.24, 3.295], [5.581, 1.669, 7.468], [8.667, 4.908, 10.968], [8.812, 9.264, 5.525], [4.8, 8.059, 0.191], [2.895, 5.166, 2.341], [10.441, 3.258, 8.648], [3.43, 3.479, 5.508]], "Ti": [[9.499, 10.786, 8.755], [8.321, 2.707, 6.102], [6.916, 4.367, 4.157]]}}, "run_times": ["melt and quench on the learned potential PET-MAD-S 1.6 (with VASP's single points, to correct its pressure), 6 runs (100 atoms): 4,305 to 9,550 s each on 4 vCPUs (AMD EPYC, Intel Xeon).", "r²SCAN+rVV10 relaxation in VASP, 6 runs (100 atoms): 669 to 3,731 s each on 16 vCPUs (AMD EPYC, Intel Xeon).", "r²SCAN response to a field in VASP, 4 runs (100 atoms): 1,489 to 3,689 s each on 16 vCPUs (AMD EPYC, Intel Xeon).", "r²SCAN+rVV10 force constants in VASP, 4 runs (100 atoms): 542 to 1,099 s each on 16 vCPUs (AMD EPYC, Intel Xeon).", "r²SCAN+rVV10 elastic constants in VASP, 6 runs (100 atoms): 961 to 2,087 s each on 16 vCPUs (AMD EPYC, Intel Xeon).", "HSE06 levels in VASP, 4 runs (100 atoms): 225 to 354 s each on 16 vCPUs (AMD EPYC, Intel Xeon).", "r²SCAN optical spectrum in VASP, 4 runs (100 atoms): 628 to 964 s each on 16 vCPUs (AMD EPYC, Intel Xeon)."]}